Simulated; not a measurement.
{"formula": "K8I3BrCl4", "space_group": "R-3m", "property": "Bader charges", "method": {"name": "r²SCAN+rVV10, with Bader's analysis of the density", "program": "our DFT code", "known_error": "In our tests on over 100 crystals, our DFT code's and VASP's mean charges of an element differed by 0.01 e in the median, and by about 0.3 e at most, in perchlorates, where our DFT code's match a calculation with all the electrons."}, "notes": ["A Bader charge is not an oxidation state: in a salt it's usually smaller, and in an alloy it also counts how the atoms share the space.", "Our own script averages the atoms' charges, and gives any maximum of the density on a bond between two like atoms of a non-metal or metalloid to those atoms.", "The values leave out spin–orbit coupling.", "The remaining notes are on the crystal's structure and ground state.", "The gap of a halide in r²SCAN+rVV10 is typically 25 to 35% too narrow, by our tests.", "With spin–orbit coupling a gap in r²SCAN+rVV10 is usually too narrow, so it needn't be nearer the real one than the gap without."], "structure": {"cell": {"a": 9.272, "c": 22.8}, "sites": [["K", "6c", 0, 0, 0.2604], ["K", "18h", 0.1628, 0.8372, 0.5914], ["I", "9d", 0.5, 0, 0.5], ["Br", "3b", 0, 0, 0.5], ["Cl", "3a", 0, 0, 0], ["Cl", "9e", 0.5, 0, 0]], "relaxed_in": "r²SCAN+rVV10", "starting_structure": "a calculated one from the Alexandria database"}, "values": {"mean_charges_e": {"K": 0.84, "I": -0.81, "Br": -0.85, "Cl": -0.86}, "mean_basin_volumes_Å3": {"K": 22.1, "I": 57.9, "Br": 49.1, "Cl": 41.2}}, "ground_state": {"method": "r²SCAN+rVV10", "program": "our DFT code", "energy_above_hull_meV_per_atom": 19, "magnetic_order": "none"}, "run_times": {"this_property": ["Our DFT code, r²SCAN+rVV10 single point with Bader charges (16 atoms, 4×4×4 k-mesh): 41 s on 4 vCPUs (Intel Xeon)."]}}